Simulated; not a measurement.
{"formula": "K2(H6TeO6)(SeO4)", "space_group": "C2/c", "property": "Bader charges", "method": {"name": "r²SCAN, with Bader's analysis of the density", "program": "our DFT code", "known_error": "In our tests on over 100 crystals, our DFT code's and VASP's mean charges of an element differed by 0.01 e in the median, and by about 0.3 e at most, in perchlorates, where our DFT code's match a calculation with all the electrons."}, "notes": ["Sites are numbered by element in the order of the structure's list, and are given only where an element's atoms differ by 0.05 e or more.", "A Bader charge is not an oxidation state: in a salt it's usually smaller, and in an alloy it also counts how the atoms share the space.", "Our own script averages the atoms' charges, and gives any maximum of the density on a bond between two like atoms of a non-metal or metalloid to those atoms.", "The values leave out spin–orbit coupling.", "The remaining notes are on the crystal's structure and ground state.", "The gap in r²SCAN is typically 20 to 30% too narrow, by our tests."], "structure": {"cell": {"a": 11.575, "b": 6.424, "c": 13.753, "beta": 105.98}, "sites": [["K", "8f", 0.1513, 0.1958, 0.6394], ["H", "8f", 0.0951, 0.4824, 0.4326], ["H", "8f", 0.1059, 0.015, 0.8927], ["H", "8f", 0.1618, 0.3009, 0.14], ["Te", "4c", 0.25, 0.25, 0], ["Se", "4e", 0, 0.2878, 0.25], ["O", "8f", 0.0342, 0.4343, 0.1629], ["O", "8f", 0.0982, 0.1113, 0.9474], ["O", "8f", 0.1175, 0.1407, 0.3001], ["O", "8f", 0.1713, 0.4834, 0.4873], ["O", "8f", 0.2326, 0.2208, 0.1353]], "relaxed_in": "r²SCAN", "starting_structure": "a calculated one from the Materials Project"}, "values": {"mean_charges_e": {"K": 0.9, "H": 0.63, "Te": 3.48, "Se": 2.95, "O": -1.2}, "charges_of_unlike_sites_e": {"O1": -1.15, "O2": -1.25, "O3": -1.14, "O4": -1.24, "O5": -1.24}, "mean_basin_volumes_Å3": {"K": 20.7, "H": 1.6, "Te": 8.4, "Se": 8.6, "O": 17.5}}, "ground_state": {"method": "r²SCAN", "program": "our DFT code", "energy_above_hull_meV_per_atom": 0, "magnetic_order": "none"}, "notes_on_the_results": {"notes": ["The remaining notes are on the crystal's structure and ground state.", "The crystal's relaxation began in space group Cc with 40 atoms in the primitive cell, and ended within 0.03 Å of the higher symmetry of space group C2/c."]}, "run_times": {"this_property": ["Our DFT code, r²SCAN single point with Bader charges (40 atoms, 100 k-points): 30 s on 16 vCPUs (AMD EPYC)."]}}